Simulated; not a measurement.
{"material": "monolayer InSe on NiSi₂(111)", "family": "contacts to monolayer semiconductors", "design": {"channel": "InSe", "contact": "NiSi2", "face": null}, "system": "monolayer InSe on NiSi₂(111)", "channel": "InSe", "contact": "NiSi₂", "contact_structure": "fluorite", "contact_face": "(111)", "method": "One unstrained sheet on a slab of the contact, relaxed in r²SCAN+rVV10 by our DFT code, with 0.1 eV of Gaussian smearing, from a structure that the learned potential PET-MAD had chosen and relaxed. The free sheet's HSE06 band edges, with spin–orbit shifts from r²SCAN in VASP, are placed by the electrostatic potential at the sheet's innermost atoms. The values are the cells' weighted mean.", "check_against_measurements": {"summary": "Against published spectra of 18 monolayers on clean conductors (such as those of Bruix et al.), hole barriers were 0.20 eV off (root mean square, and 0.64 at worst), and the change from one channel to another 0.13 eV off, while three monolayer transistors' electron barriers (Xing et al. and Liu et al.) were 0.16 to 0.63 eV under the calculated ones. The change from one contact to another is much less sure: in those spectra it was 0.23 eV off, no better than predicting no change (0.20), and in devices, mostly of thicker flakes that were calculated as one sheet, it was 0.34 eV off against 0.42, a gain that rests on one laboratory's series, with only 5 of 14 large calculated changes measured at half their size or more. One more measured contact gave no result, as its relaxation didn't settle. A later comparison, with one spectrum each of MoSSe, WSSe, PtTe₂, phosphorene, arsenene and PbI₂ (such as that of Sakano et al.), was worse: their hole barriers were 0.38 eV off (0.73 for phosphorene), and a change of channel 0.41 eV, against 0.73 for predicting none. Beyond those, only the dichalcogenides of Mo and W, PtSe₂, InSe and GaSe were compared. The other properties, the metallic compounds and most of the other contacts weren't.", "properties": {"electron barrier": {"bar": "missed, with an error of 0.23 eV in a change of contact in spectra, against 0.20 for predicting no change, though it met the bar in devices and, over all the spectra, for a change of channel", "least_change_taken_as_resolved": "0.45 eV"}, "hole barrier": {"bar": "missed, with an error of 0.23 eV in a change of contact in spectra, against 0.20 for predicting no change, though it met the bar in devices and, over all the spectra, for a change of channel", "least_change_taken_as_resolved": "0.45 eV"}}, "failed": {"a barrier's change between two contacts, against spectra": "an error in a change of 0.23 eV, against a bar of 0.40 and 0.20 for predicting no change, though it beat that against devices"}}, "limits": "This is an ideal, clean and static contact to an undoped sheet, unlike a metal that is evaporated straight onto one. The free sheet's edges are moved rigidly, which leaves out the contact's screening of the gap and the mixing of their states. Barriers read from transistors can be far lower. Only pure Fe, Co and Ni have spin, and no charge density wave is looked for, though a contact's free top layer can relax into one. The sheet can shift one thin slab's work function by up to about 0.3 eV.", "definitions": "The electron barrier is the sheet's conduction edge less the Fermi level, and the hole barrier the Fermi level less its valence edge. The spacing is between the two facing planes of atoms. The work of separation parts the two without letting either relax.", "free_sheet": {"structure": "GaSe type", "lattice_A": [4.007, 4.007], "ionisation_energy_eV": 6.473, "electron_affinity_eV": 4.061}, "values": {"electron_barrier_eV": 0.5, "hole_barrier_eV": 1.912, "work_function_of_slab_underside_eV": 4.713, "vacuum_level_change_on_adding_sheet_eV": -0.132, "rigid_work_of_separation_J_per_m2": 0.295, "spacing_between_outer_planes_A": 3.133}, "cells": [{"contact_thickness": "9 planes", "contact_strains": [0.0129, 0.0129], "area_A2": 166.87, "weight": 0.5, "values": {"electron_barrier_eV": 0.47, "hole_barrier_eV": 1.942, "work_function_of_slab_underside_eV": 4.687, "vacuum_level_change_on_adding_sheet_eV": -0.137, "rigid_work_of_separation_J_per_m2": 0.291, "spacing_between_outer_planes_A": 3.14}, "largest_force_eV_per_A": 0.003, "structure_from_learned_potential": {"cell_A": [[0.0, 13.881, 0.0], [-12.021, -6.941, 0.0], [0.0, 0.0, 30.152]], "symbols": ["In", "In", "Se", "Se", "In", "In", "Se", "Se", "In", "In", "Se", "Se", "In", "In", "Se", "Se", "In", "In", "Se", "Se", "In", "In", "Se", "Se", "In", "In", "Se", "Se", "In", "In", "Se", "Se", "In", "In", "Se", "Se", "In", "In", "Se", "Se", "In", "In", "Se", "Se", "In", "In", "Se", "Se", "Si", "Si", "Si", "Si", "Si", "Si", "Si", "Si", "Si", "Si", "Si", "Si", "Si", "Ni", "Ni", "Ni", "Ni", "Ni", "Ni", "Ni", "Ni", "Ni", "Ni", "Ni", "Ni", "Ni", "Si", "Si", "Si", "Si", "Si", "Si", "Si", "Si", "Si", "Si", "Si", "Si", "Si", "Si", "Si", "Si", "Si", "Si", "Si", "Si", "Si", "Si", "Si", "Si", "Si", "Si", "Ni", "Ni", "Ni", "Ni", "Ni", "Ni", "Ni", "Ni", "Ni", "Ni", "Ni", "Ni", "Ni", "Si", "Si", "Si", "Si", "Si", "Si", "Si", "Si", "Si", "Si", "Si", "Si", "Si", "Si", "Si", "Si", "Si", "Si", "Si", "Si", "Si", "Si", "Si", "Si", "Si", "Si", "Ni", "Ni", "Ni", "Ni", "Ni", "Ni", "Ni", "Ni", "Ni", "Ni", "Ni", "Ni", "Ni", "Si", "Si", "Si", "Si", "Si", "Si", "Si", "Si", "Si", "Si", "Si", "Si", "Si"], "positions_A": [[-14.692, 3.384, 21.87], [-14.689, 3.368, 19.071], [-14.701, 5.7, 23.149], [-14.696, 5.678, 17.784], [-10.684, 3.389, 21.872], [-10.679, 3.389, 19.073], [-10.685, 5.706, 23.151], [-10.696, 5.708, 17.791], [-12.695, 6.86, 21.871], [-12.699, 6.862, 19.072], [-12.691, 9.177, 23.148], [-12.71, 9.171, 17.762], [-14.698, 10.329, 21.859], [-14.705, 10.328, 19.056], [-14.692, 12.641, 23.149], [-14.687, 12.634, 17.756], [-8.682, 6.863, 21.864], [-8.682, 6.855, 19.061], [-8.684, 9.18, 23.142], [-8.702, 9.179, 17.756], [-10.691, 10.33, 21.858], [-10.708, 10.328, 19.052], [-10.681, 12.642, 23.143], [-10.676, 12.651, 17.759], [-12.688, 13.795, 21.862], [-12.695, 13.789, 19.06], [-12.689, 16.107, 23.152], [-12.676, 16.107, 17.787], [-4.672, 6.857, 21.859], [-4.668, 6.838, 19.055], [-4.682, 9.172, 23.145], [-4.671, 9.15, 17.763], [-6.68, 10.329, 21.854], [-6.675, 10.314, 19.045], [-6.681, 12.639, 23.142], [-6.67, 12.631, 17.749], [-8.68, 13.8, 21.859], [-8.675, 13.804, 19.054], [-8.676, 16.11, 23.147], [-8.664, 16.123, 17.775], [-4.68, 13.801, 21.861], [-4.67, 13.804, 19.057], [-4.678, 16.111, 23.148], [-4.677, 16.108, 17.752], [-6.677, 17.277, 21.861], [-6.663, 17.283, 19.058], [-6.678, 19.588, 23.15], [-6.682, 19.596, 17.757], [0.008, 0.007, 14.593], [-0.922, 3.74, 14.612], [-3.704, 1.082, 14.608], [-6.482, -1.59, 14.6], [-9.236, -4.272, 14.601], [-1.861, 7.477, 14.606], [-4.624, 4.808, 14.616], [-7.408, 2.128, 14.603], [-10.182, -0.546, 14.602], [-2.784, 11.228, 14.597], [-5.546, 8.553, 14.612], [-8.312, 5.868, 14.601], [-11.105, 3.198, 14.588], [-3.077, 3.21, 13.858], [-4.024, 6.946, 13.86], [-6.782, 4.248, 13.858], [-9.575, 1.58, 13.858], [-0.32, 5.873, 13.859], [-4.949, 10.698, 13.868], [-7.697, 8.002, 13.863], [-10.474, 5.328, 13.854], [-1.258, 9.618, 13.854], [-5.865, 0.531, 13.863], [-8.633, -2.141, 13.874], [-11.382, -4.8, 13.862], [-2.155, -0.514, 13.856], [-1.53, 1.615, 13.172], [-2.477, 5.346, 13.172], [-5.234, 2.666, 13.171], [-8.023, 0.0, 13.166], [-10.795, -2.664, 13.164], [-3.408, 9.084, 13.17], [-6.17, 6.392, 13.171], [-8.944, 3.723, 13.17], [-11.736, 1.073, 13.167], [-4.309, -1.055, 13.168], [-7.093, -3.741, 13.165], [-9.859, 7.464, 13.17], [-0.62, 11.752, 13.174], [-10.48, 5.339, 11.567], [-11.405, -4.805, 11.567], [-2.158, -0.534, 11.567], [-4.932, 10.678, 11.567], [-7.706, 8.008, 11.567], [-0.308, 5.873, 11.567], [-3.082, 3.203, 11.567], [-5.857, 0.534, 11.567], [-8.631, -2.136, 11.567], [-1.233, 9.61, 11.567], [-4.007, 6.941, 11.567], [-6.781, 4.271, 11.567], [-9.556, 1.602, 11.567], [-1.541, 1.602, 10.81], [-2.466, 5.339, 10.81], [-5.24, 2.669, 10.81], [-8.014, 0.0, 10.81], [-10.788, -2.669, 10.81], [-3.391, 9.076, 10.81], [-6.165, 6.407, 10.81], [-8.939, 3.737, 10.81], [-11.713, 1.068, 10.81], [-4.315, -1.068, 10.81], [-7.09, -3.737, 10.81], [-9.864, 7.474, 10.81], [-0.616, 11.746, 10.81], [0.0, 0.0, 10.043], [-0.925, 3.737, 10.043], [-3.699, 1.068, 10.043], [-6.473, -1.602, 10.043], [-9.247, -4.271, 10.043], [-1.849, 7.474, 10.043], [-4.624, 4.805, 10.043], [-7.398, 2.136, 10.043], [-10.172, -0.534, 10.043], [-2.774, 11.212, 10.043], [-5.548, 8.542, 10.043], [-8.322, 5.873, 10.043], [-11.097, 3.203, 10.043], [-8.939, 3.737, 8.445], [-9.864, 7.474, 8.445], [-0.616, 11.746, 8.445], [-3.391, 9.076, 8.445], [-6.165, 6.407, 8.445], [-10.788, -2.669, 8.445], [-1.541, 1.602, 8.445], [-4.315, -1.068, 8.445], [-7.09, -3.737, 8.445], [-11.713, 1.068, 8.445], [-2.466, 5.339, 8.445], [-5.24, 2.669, 8.445], [-8.014, 0.0, 8.445], [0.0, 0.0, 7.742], [-0.925, 3.737, 7.742], [-3.699, 1.068, 7.742], [-6.473, -1.602, 7.742], [-9.247, -4.271, 7.742], [-1.849, 7.474, 7.742], [-4.624, 4.805, 7.742], [-7.398, 2.136, 7.742], [-10.172, -0.534, 7.742], [-2.774, 11.212, 7.742], [-5.548, 8.542, 7.742], [-8.322, 5.873, 7.742], [-11.097, 3.203, 7.742], [-10.48, 5.339, 7.0], [-11.405, -4.805, 7.0], [-2.158, -0.534, 7.0], [-4.932, 10.678, 7.0], [-7.706, 8.008, 7.0], [-0.308, 5.873, 7.0], [-3.082, 3.203, 7.0], [-5.857, 0.534, 7.0], [-8.631, -2.136, 7.0], [-1.233, 9.61, 7.0], [-4.007, 6.941, 7.0], [-6.781, 4.271, 7.0], [-9.556, 1.602, 7.0]]}, "structure_after_dft": {"cell_A": [[0.0, 13.881, 0.0], [-12.021, -6.941, 0.0], [0.0, 0.0, 30.152]], "symbols": ["In", "In", "Se", "Se", "In", "In", "Se", "Se", "In", "In", "Se", "Se", "In", "In", "Se", "Se", "In", "In", "Se", "Se", "In", "In", "Se", "Se", "In", "In", "Se", "Se", "In", "In", "Se", "Se", "In", "In", "Se", "Se", "In", "In", "Se", "Se", "In", "In", "Se", "Se", "In", "In", "Se", "Se", "Si", "Si", "Si", "Si", "Si", "Si", "Si", "Si", "Si", "Si", "Si", "Si", "Si", "Ni", "Ni", "Ni", "Ni", "Ni", "Ni", "Ni", "Ni", "Ni", "Ni", "Ni", "Ni", "Ni", "Si", "Si", "Si", "Si", "Si", "Si", "Si", "Si", "Si", "Si", "Si", "Si", "Si", "Si", "Si", "Si", "Si", "Si", "Si", "Si", "Si", "Si", "Si", "Si", "Si", "Si", "Ni", "Ni", "Ni", "Ni", "Ni", "Ni", "Ni", "Ni", "Ni", "Ni", "Ni", "Ni", "Ni", "Si", "Si", "Si", "Si", "Si", "Si", "Si", "Si", "Si", "Si", "Si", "Si", "Si", "Si", "Si", "Si", "Si", "Si", "Si", "Si", "Si", "Si", "Si", "Si", "Si", "Si", "Ni", "Ni", "Ni", "Ni", "Ni", "Ni", "Ni", "Ni", "Ni", "Ni", "Ni", "Ni", "Ni", "Si", "Si", "Si", "Si", "Si", "Si", "Si", "Si", "Si", "Si", "Si", "Si", "Si"], "positions_A": [[-14.687, 3.383, 21.798], [-14.679, 3.375, 19.013], [-14.708, 5.7, 23.067], [-14.69, 5.686, 17.725], [-10.688, 3.387, 21.816], [-10.688, 3.392, 19.032], [-10.682, 5.706, 23.083], [-10.698, 5.698, 17.738], [-12.692, 6.852, 21.807], [-12.697, 6.853, 19.022], [-12.697, 9.177, 23.059], [-12.713, 9.15, 17.702], [-14.699, 10.323, 21.767], [-14.705, 10.327, 18.979], [-14.693, 12.633, 23.051], [-14.686, 12.63, 17.682], [-8.683, 6.854, 21.788], [-8.682, 6.844, 19.0], [-8.681, 9.178, 23.041], [-8.696, 9.164, 17.704], [-10.695, 10.32, 21.769], [-10.712, 10.315, 18.981], [-10.681, 12.634, 23.041], [-10.689, 12.637, 17.7], [-12.69, 13.792, 21.778], [-12.701, 13.789, 18.99], [-12.692, 16.096, 23.077], [-12.673, 16.108, 17.728], [-4.668, 6.853, 21.769], [-4.66, 6.843, 18.981], [-4.683, 9.165, 23.049], [-4.652, 9.158, 17.7], [-6.675, 10.322, 21.758], [-6.669, 10.313, 18.968], [-6.682, 12.635, 23.033], [-6.676, 12.641, 17.696], [-8.684, 13.801, 21.766], [-8.688, 13.813, 18.977], [-8.672, 16.103, 23.062], [-8.685, 16.138, 17.716], [-4.677, 13.8, 21.77], [-4.668, 13.812, 18.981], [-4.679, 16.11, 23.049], [-4.687, 16.119, 17.687], [-6.681, 17.276, 21.777], [-6.673, 17.286, 18.99], [-6.671, 19.586, 23.056], [-6.676, 19.595, 17.697], [0.005, 0.009, 14.564], [-0.92, 3.747, 14.57], [-3.695, 1.071, 14.569], [-6.474, -1.602, 14.564], [-9.242, -4.266, 14.562], [-1.859, 7.475, 14.569], [-4.623, 4.802, 14.573], [-7.391, 2.125, 14.564], [-10.171, -0.536, 14.563], [-2.782, 11.214, 14.561], [-5.556, 8.542, 14.566], [-8.317, 5.869, 14.566], [-11.096, 3.199, 14.565], [-3.074, 3.207, 13.868], [-4.018, 6.942, 13.868], [-6.78, 4.256, 13.866], [-9.558, 1.59, 13.864], [-0.311, 5.88, 13.867], [-4.941, 10.684, 13.868], [-7.704, 8.006, 13.867], [-10.475, 5.335, 13.86], [-1.244, 9.615, 13.861], [-5.853, 0.528, 13.868], [-8.628, -2.136, 13.872], [-11.391, -4.796, 13.866], [-2.152, -0.526, 13.862], [-1.53, 1.609, 13.195], [-2.47, 5.345, 13.194], [-5.23, 2.665, 13.193], [-8.011, -0.001, 13.189], [-10.79, -2.66, 13.19], [-3.4, 9.078, 13.193], [-6.17, 6.396, 13.193], [-8.939, 3.728, 13.195], [-11.722, 1.075, 13.194], [-4.307, -1.065, 13.191], [-7.092, -3.74, 13.188], [-9.862, 7.471, 13.193], [-0.614, 11.748, 13.196], [-10.48, 5.339, 11.592], [-11.405, -4.805, 11.592], [-2.158, -0.534, 11.592], [-4.932, 10.678, 11.592], [-7.706, 8.008, 11.592], [-0.308, 5.873, 11.592], [-3.082, 3.203, 11.592], [-5.857, 0.534, 11.592], [-8.631, -2.136, 11.592], [-1.233, 9.61, 11.592], [-4.007, 6.941, 11.592], [-6.781, 4.271, 11.592], [-9.556, 1.602, 11.592], [-1.541, 1.602, 10.828], [-2.466, 5.339, 10.828], [-5.24, 2.669, 10.828], [-8.014, 0.0, 10.828], [-10.788, -2.669, 10.828], [-3.391, 9.076, 10.828], [-6.165, 6.407, 10.828], [-8.939, 3.737, 10.828], [-11.713, 1.068, 10.828], [-4.315, -1.068, 10.828], [-7.09, -3.737, 10.828], [-9.864, 7.474, 10.828], [-0.616, 11.746, 10.828], [0.0, 0.0, 10.075], [-0.925, 3.737, 10.075], [-3.699, 1.068, 10.075], [-6.473, -1.602, 10.075], [-9.247, -4.271, 10.075], [-1.849, 7.474, 10.075], [-4.624, 4.805, 10.075], [-7.398, 2.136, 10.075], [-10.172, -0.534, 10.075], [-2.774, 11.212, 10.075], [-5.548, 8.542, 10.075], [-8.322, 5.873, 10.075], [-11.097, 3.203, 10.075], [-8.939, 3.737, 8.474], [-9.864, 7.474, 8.474], [-0.616, 11.746, 8.474], [-3.391, 9.076, 8.474], [-6.165, 6.407, 8.474], [-10.788, -2.669, 8.474], [-1.541, 1.602, 8.474], [-4.315, -1.068, 8.474], [-7.09, -3.737, 8.474], [-11.713, 1.068, 8.474], [-2.466, 5.339, 8.474], [-5.24, 2.669, 8.474], [-8.014, 0.0, 8.474], [0.0, 0.0, 7.792], [-0.925, 3.737, 7.792], [-3.699, 1.068, 7.792], [-6.473, -1.602, 7.792], [-9.247, -4.271, 7.792], [-1.849, 7.474, 7.792], [-4.624, 4.805, 7.792], [-7.398, 2.136, 7.792], [-10.172, -0.534, 7.792], [-2.774, 11.212, 7.792], [-5.548, 8.542, 7.792], [-8.322, 5.873, 7.792], [-11.097, 3.203, 7.792], [-10.48, 5.339, 7.108], [-11.405, -4.805, 7.108], [-2.158, -0.534, 7.108], [-4.932, 10.678, 7.108], [-7.706, 8.008, 7.108], [-0.308, 5.873, 7.108], [-3.082, 3.203, 7.108], [-5.857, 0.534, 7.108], [-8.631, -2.136, 7.108], [-1.233, 9.61, 7.108], [-4.007, 6.941, 7.108], [-6.781, 4.271, 7.108], [-9.556, 1.602, 7.108]]}}, {"contact_thickness": "12 planes", "contact_strains": [0.0129, 0.0129], "area_A2": 166.87, "weight": 0.5, "values": {"electron_barrier_eV": 0.53, "hole_barrier_eV": 1.882, "work_function_of_slab_underside_eV": 4.739, "vacuum_level_change_on_adding_sheet_eV": -0.127, "rigid_work_of_separation_J_per_m2": 0.298, "spacing_between_outer_planes_A": 3.125}, "largest_force_eV_per_A": 0.005, "structure_from_learned_potential": {"cell_A": [[0.0, 13.881, 0.0], [-12.021, -6.941, 0.0], [0.0, 0.0, 33.233]], "symbols": ["In", "In", "Se", "Se", "In", "In", "Se", "Se", "In", "In", "Se", "Se", "In", "In", "Se", "Se", "In", "In", "Se", "Se", "In", "In", "Se", "Se", "In", "In", "Se", "Se", "In", "In", "Se", "Se", "In", "In", "Se", "Se", "In", "In", "Se", "Se", "In", "In", "Se", "Se", "In", "In", "Se", "Se", "Si", "Si", "Si", "Si", "Si", "Si", "Si", "Si", "Si", "Si", "Si", "Si", "Si", "Ni", "Ni", "Ni", "Ni", "Ni", "Ni", "Ni", "Ni", "Ni", "Ni", "Ni", "Ni", "Ni", "Si", "Si", "Si", "Si", "Si", "Si", "Si", "Si", "Si", "Si", "Si", "Si", "Si", "Si", "Si", "Si", "Si", "Si", "Si", "Si", "Si", "Si", "Si", "Si", "Si", "Si", "Ni", "Ni", "Ni", "Ni", "Ni", "Ni", "Ni", "Ni", "Ni", "Ni", "Ni", "Ni", "Ni", "Si", "Si", "Si", "Si", "Si", "Si", "Si", "Si", "Si", "Si", "Si", "Si", "Si", "Si", "Si", "Si", "Si", "Si", "Si", "Si", "Si", "Si", "Si", "Si", "Si", "Si", "Ni", "Ni", "Ni", "Ni", "Ni", "Ni", "Ni", "Ni", "Ni", "Ni", "Ni", "Ni", "Ni", "Si", "Si", "Si", "Si", "Si", "Si", "Si", "Si", "Si", "Si", "Si", "Si", "Si", "Si", "Si", "Si", "Si", "Si", "Si", "Si", "Si", "Si", "Si", "Si", "Si", "Si", "Ni", "Ni", "Ni", "Ni", "Ni", "Ni", "Ni", "Ni", "Ni", "Ni", "Ni", "Ni", "Ni", "Si", "Si", "Si", "Si", "Si", "Si", "Si", "Si", "Si", "Si", "Si", "Si", "Si"], "positions_A": [[-14.694, 3.384, 24.95], [-14.691, 3.37, 22.151], [-14.703, 5.701, 26.229], [-14.698, 5.679, 20.863], [-10.687, 3.389, 24.953], [-10.682, 3.389, 22.154], [-10.687, 5.707, 26.232], [-10.699, 5.708, 20.872], [-12.697, 6.86, 24.951], [-12.702, 6.862, 22.152], [-12.694, 9.178, 26.229], [-12.713, 9.17, 20.843], [-14.7, 10.329, 24.94], [-14.707, 10.329, 22.136], [-14.694, 12.641, 26.229], [-14.689, 12.634, 20.835], [-8.684, 6.864, 24.945], [-8.684, 6.855, 22.142], [-8.686, 9.18, 26.222], [-8.704, 9.179, 20.837], [-10.693, 10.33, 24.938], [-10.711, 10.328, 22.132], [-10.683, 12.642, 26.224], [-10.678, 12.65, 20.839], [-12.69, 13.795, 24.942], [-12.698, 13.789, 22.14], [-12.691, 16.107, 26.233], [-12.678, 16.107, 20.867], [-4.674, 6.857, 24.94], [-4.669, 6.838, 22.136], [-4.684, 9.172, 26.225], [-4.672, 9.151, 20.844], [-6.682, 10.33, 24.934], [-6.677, 10.314, 22.125], [-6.683, 12.639, 26.222], [-6.672, 12.632, 20.829], [-8.682, 13.8, 24.94], [-8.677, 13.805, 22.133], [-8.678, 16.11, 26.228], [-8.667, 16.124, 20.855], [-4.682, 13.801, 24.941], [-4.672, 13.804, 22.136], [-4.68, 16.112, 26.228], [-4.68, 16.109, 20.832], [-6.679, 17.277, 24.942], [-6.665, 17.284, 22.138], [-6.68, 19.589, 26.23], [-6.684, 19.597, 20.837], [0.008, 0.007, 17.668], [-0.921, 3.74, 17.687], [-3.703, 1.082, 17.683], [-6.482, -1.591, 17.674], [-9.236, -4.273, 17.676], [-1.861, 7.477, 17.68], [-4.624, 4.807, 17.691], [-7.408, 2.128, 17.678], [-10.182, -0.546, 17.677], [-2.784, 11.228, 17.672], [-5.547, 8.553, 17.686], [-8.312, 5.868, 17.676], [-11.105, 3.198, 17.663], [-3.077, 3.21, 16.929], [-4.024, 6.946, 16.931], [-6.782, 4.249, 16.928], [-9.574, 1.58, 16.929], [-0.32, 5.874, 16.93], [-4.949, 10.698, 16.939], [-7.698, 8.002, 16.934], [-10.474, 5.329, 16.925], [-1.258, 9.618, 16.925], [-5.865, 0.53, 16.934], [-8.633, -2.141, 16.944], [-11.383, -4.8, 16.933], [-2.155, -0.514, 16.927], [-1.53, 1.614, 16.246], [-2.477, 5.346, 16.246], [-5.234, 2.666, 16.245], [-8.023, 0.0, 16.239], [-10.795, -2.664, 16.238], [-3.408, 9.084, 16.244], [-6.17, 6.392, 16.245], [-8.944, 3.724, 16.245], [-11.735, 1.073, 16.241], [-4.309, -1.056, 16.241], [-7.093, -3.741, 16.239], [-9.859, 7.465, 16.244], [-0.62, 11.752, 16.248], [-10.48, 5.339, 14.648], [-11.405, -4.805, 14.648], [-2.158, -0.534, 14.648], [-4.932, 10.678, 14.648], [-7.706, 8.008, 14.648], [-0.308, 5.873, 14.648], [-3.082, 3.203, 14.648], [-5.857, 0.534, 14.648], [-8.631, -2.136, 14.648], [-1.233, 9.61, 14.648], [-4.007, 6.941, 14.648], [-6.781, 4.271, 14.648], [-9.556, 1.602, 14.648], [-1.541, 1.602, 13.875], [-2.466, 5.339, 13.875], [-5.24, 2.669, 13.875], [-8.014, 0.0, 13.875], [-10.788, -2.669, 13.875], [-3.391, 9.076, 13.875], [-6.165, 6.407, 13.875], [-8.939, 3.737, 13.875], [-11.713, 1.068, 13.875], [-4.315, -1.068, 13.875], [-7.09, -3.737, 13.875], [-9.864, 7.474, 13.875], [-0.616, 11.746, 13.875], [0.0, 0.0, 13.137], [-0.925, 3.737, 13.137], [-3.699, 1.068, 13.137], [-6.473, -1.602, 13.137], [-9.247, -4.271, 13.137], [-1.849, 7.474, 13.137], [-4.624, 4.805, 13.137], [-7.398, 2.136, 13.137], [-10.172, -0.534, 13.137], [-2.774, 11.212, 13.137], [-5.548, 8.542, 13.137], [-8.322, 5.873, 13.137], [-11.097, 3.203, 13.137], [-8.939, 3.737, 11.554], [-9.864, 7.474, 11.554], [-0.616, 11.746, 11.554], [-3.391, 9.076, 11.554], [-6.165, 6.407, 11.554], [-10.788, -2.669, 11.554], [-1.541, 1.602, 11.554], [-4.315, -1.068, 11.554], [-7.09, -3.737, 11.554], [-11.713, 1.068, 11.554], [-2.466, 5.339, 11.554], [-5.24, 2.669, 11.554], [-8.014, 0.0, 11.554], [0.0, 0.0, 10.819], [-0.925, 3.737, 10.819], [-3.699, 1.068, 10.819], [-6.473, -1.602, 10.819], [-9.247, -4.271, 10.819], [-1.849, 7.474, 10.819], [-4.624, 4.805, 10.819], [-7.398, 2.136, 10.819], [-10.172, -0.534, 10.819], [-2.774, 11.212, 10.819], [-5.548, 8.542, 10.819], [-8.322, 5.873, 10.819], [-11.097, 3.203, 10.819], [-10.48, 5.339, 10.038], [-11.405, -4.805, 10.038], [-2.158, -0.534, 10.038], [-4.932, 10.678, 10.038], [-7.706, 8.008, 10.038], [-0.308, 5.873, 10.038], [-3.082, 3.203, 10.038], [-5.857, 0.534, 10.038], [-8.631, -2.136, 10.038], [-1.233, 9.61, 10.038], [-4.007, 6.941, 10.038], [-6.781, 4.271, 10.038], [-9.556, 1.602, 10.038], [-7.398, 2.136, 8.446], [-8.322, 5.873, 8.446], [-11.097, 3.203, 8.446], [-1.849, 7.474, 8.446], [-4.624, 4.805, 8.446], [-9.247, -4.271, 8.446], [0.0, 13.881, 8.446], [-2.774, 11.212, 8.446], [-5.548, 8.542, 8.446], [-10.172, -0.534, 8.446], [-0.925, 3.737, 8.446], [-3.699, 1.068, 8.446], [-6.473, -1.602, 8.446], [-10.48, 5.339, 7.748], [-11.405, -4.805, 7.748], [-2.158, -0.534, 7.748], [-4.932, 10.678, 7.748], [-7.706, 8.008, 7.748], [-0.308, 5.873, 7.748], [-3.082, 3.203, 7.748], [-5.857, 0.534, 7.748], [-8.631, -2.136, 7.748], [-1.233, 9.61, 7.748], [-4.007, 6.941, 7.748], [-6.781, 4.271, 7.748], [-9.556, 1.602, 7.748], [-8.939, 3.737, 7.0], [-9.864, 7.474, 7.0], [-0.616, 11.746, 7.0], [-3.391, 9.076, 7.0], [-6.165, 6.407, 7.0], [-10.788, -2.669, 7.0], [-1.541, 1.602, 7.0], [-4.315, -1.068, 7.0], [-7.09, -3.737, 7.0], [-11.713, 1.068, 7.0], [-2.466, 5.339, 7.0], [-5.24, 2.669, 7.0], [-8.014, 0.0, 7.0]]}, "structure_after_dft": {"cell_A": [[0.0, 13.881, 0.0], [-12.021, -6.941, 0.0], [0.0, 0.0, 33.233]], "symbols": ["In", "In", "Se", "Se", "In", "In", "Se", "Se", "In", "In", "Se", "Se", "In", "In", "Se", "Se", "In", "In", "Se", "Se", "In", "In", "Se", "Se", "In", "In", "Se", "Se", "In", "In", "Se", "Se", "In", "In", "Se", "Se", "In", "In", "Se", "Se", "In", "In", "Se", "Se", "In", "In", "Se", "Se", "Si", "Si", "Si", "Si", "Si", "Si", "Si", "Si", "Si", "Si", "Si", "Si", "Si", "Ni", "Ni", "Ni", "Ni", "Ni", "Ni", "Ni", "Ni", "Ni", "Ni", "Ni", "Ni", "Ni", "Si", "Si", "Si", "Si", "Si", "Si", "Si", "Si", "Si", "Si", "Si", "Si", "Si", "Si", "Si", "Si", "Si", "Si", "Si", "Si", "Si", "Si", "Si", "Si", "Si", "Si", "Ni", "Ni", "Ni", "Ni", "Ni", "Ni", "Ni", "Ni", "Ni", "Ni", "Ni", "Ni", "Ni", "Si", "Si", "Si", "Si", "Si", "Si", "Si", "Si", "Si", "Si", "Si", "Si", "Si", "Si", "Si", "Si", "Si", "Si", "Si", "Si", "Si", "Si", "Si", "Si", "Si", "Si", "Ni", "Ni", "Ni", "Ni", "Ni", "Ni", "Ni", "Ni", "Ni", "Ni", "Ni", "Ni", "Ni", "Si", "Si", "Si", "Si", "Si", "Si", "Si", "Si", "Si", "Si", "Si", "Si", "Si", "Si", "Si", "Si", "Si", "Si", "Si", "Si", "Si", "Si", "Si", "Si", "Si", "Si", "Ni", "Ni", "Ni", "Ni", "Ni", "Ni", "Ni", "Ni", "Ni", "Ni", "Ni", "Ni", "Ni", "Si", "Si", "Si", "Si", "Si", "Si", "Si", "Si", "Si", "Si", "Si", "Si", "Si"], "positions_A": [[-14.689, 3.384, 24.881], [-14.682, 3.377, 22.095], [-14.711, 5.702, 26.15], [-14.693, 5.686, 20.805], [-10.691, 3.388, 24.898], [-10.691, 3.393, 22.114], [-10.684, 5.707, 26.166], [-10.701, 5.698, 20.817], [-12.695, 6.852, 24.888], [-12.7, 6.854, 22.104], [-12.7, 9.179, 26.14], [-12.716, 9.15, 20.781], [-14.701, 10.324, 24.847], [-14.708, 10.328, 22.058], [-14.696, 12.633, 26.131], [-14.689, 12.631, 20.761], [-8.687, 6.854, 24.869], [-8.685, 6.844, 22.081], [-8.684, 9.179, 26.121], [-8.699, 9.164, 20.783], [-10.698, 10.32, 24.85], [-10.716, 10.316, 22.061], [-10.684, 12.635, 26.121], [-10.692, 12.638, 20.779], [-12.693, 13.794, 24.859], [-12.704, 13.79, 22.071], [-12.695, 16.096, 26.159], [-12.676, 16.109, 20.81], [-4.67, 6.854, 24.849], [-4.663, 6.843, 22.061], [-4.685, 9.166, 26.13], [-4.654, 9.16, 20.779], [-6.678, 10.323, 24.839], [-6.671, 10.314, 22.048], [-6.685, 12.636, 26.112], [-6.68, 12.643, 20.776], [-8.687, 13.803, 24.847], [-8.692, 13.815, 22.057], [-8.674, 16.105, 26.144], [-8.689, 16.14, 20.795], [-4.679, 13.801, 24.851], [-4.67, 13.813, 22.061], [-4.682, 16.112, 26.128], [-4.691, 16.12, 20.766], [-6.685, 17.276, 24.857], [-6.677, 17.287, 22.07], [-6.674, 19.587, 26.136], [-6.679, 19.597, 20.776], [0.006, 0.009, 17.66], [-0.92, 3.748, 17.665], [-3.694, 1.071, 17.664], [-6.474, -1.602, 17.657], [-9.242, -4.265, 17.655], [-1.86, 7.475, 17.665], [-4.622, 4.801, 17.669], [-7.39, 2.124, 17.659], [-10.17, -0.537, 17.656], [-2.783, 11.214, 17.656], [-5.556, 8.542, 17.66], [-8.317, 5.868, 17.661], [-11.096, 3.199, 17.66], [-3.074, 3.207, 16.948], [-4.019, 6.942, 16.947], [-6.779, 4.256, 16.945], [-9.557, 1.589, 16.943], [-0.311, 5.88, 16.946], [-4.942, 10.684, 16.947], [-7.704, 8.006, 16.946], [-10.475, 5.335, 16.938], [-1.245, 9.615, 16.94], [-5.852, 0.527, 16.947], [-8.628, -2.136, 16.95], [-11.39, -4.795, 16.945], [-2.151, -0.525, 16.941], [-1.53, 1.61, 16.274], [-2.47, 5.346, 16.273], [-5.229, 2.664, 16.272], [-8.01, -0.001, 16.267], [-10.79, -2.659, 16.268], [-3.4, 9.077, 16.272], [-6.17, 6.394, 16.272], [-8.938, 3.728, 16.274], [-11.722, 1.075, 16.272], [-4.306, -1.065, 16.269], [-7.092, -3.741, 16.266], [-9.862, 7.47, 16.272], [-0.614, 11.748, 16.275], [-10.48, 5.339, 14.674], [-11.405, -4.805, 14.674], [-2.158, -0.534, 14.674], [-4.932, 10.678, 14.674], [-7.706, 8.008, 14.674], [-0.308, 5.873, 14.674], [-3.082, 3.203, 14.674], [-5.857, 0.534, 14.674], [-8.631, -2.136, 14.674], [-1.233, 9.61, 14.674], [-4.007, 6.941, 14.674], [-6.781, 4.271, 14.674], [-9.556, 1.602, 14.674], [-1.541, 1.602, 13.906], [-2.466, 5.339, 13.906], [-5.24, 2.669, 13.906], [-8.014, 0.0, 13.906], [-10.788, -2.669, 13.906], [-3.391, 9.076, 13.906], [-6.165, 6.407, 13.906], [-8.939, 3.737, 13.906], [-11.713, 1.068, 13.906], [-4.315, -1.068, 13.906], [-7.09, -3.737, 13.906], [-9.864, 7.474, 13.906], [-0.616, 11.746, 13.906], [0.0, 0.0, 13.142], [-0.925, 3.737, 13.142], [-3.699, 1.068, 13.142], [-6.473, -1.602, 13.142], [-9.247, -4.271, 13.142], [-1.849, 7.474, 13.142], [-4.624, 4.805, 13.142], [-7.398, 2.136, 13.142], [-10.172, -0.534, 13.142], [-2.774, 11.212, 13.142], [-5.548, 8.542, 13.142], [-8.322, 5.873, 13.142], [-11.097, 3.203, 13.142], [-8.939, 3.737, 11.587], [-9.864, 7.474, 11.587], [-0.616, 11.746, 11.587], [-3.391, 9.076, 11.587], [-6.165, 6.407, 11.587], [-10.788, -2.669, 11.587], [-1.541, 1.602, 11.587], [-4.315, -1.068, 11.587], [-7.09, -3.737, 11.587], [-11.713, 1.068, 11.587], [-2.466, 5.339, 11.587], [-5.24, 2.669, 11.587], [-8.014, 0.0, 11.587], [0.0, 0.0, 10.818], [-0.925, 3.737, 10.818], [-3.699, 1.068, 10.818], [-6.473, -1.602, 10.818], [-9.247, -4.271, 10.818], [-1.849, 7.474, 10.818], [-4.624, 4.805, 10.818], [-7.398, 2.136, 10.818], [-10.172, -0.534, 10.818], [-2.774, 11.212, 10.818], [-5.548, 8.542, 10.818], [-8.322, 5.873, 10.818], [-11.097, 3.203, 10.818], [-10.48, 5.339, 10.056], [-11.405, -4.805, 10.056], [-2.158, -0.534, 10.056], [-4.932, 10.678, 10.056], [-7.706, 8.008, 10.056], [-0.308, 5.873, 10.056], [-3.082, 3.203, 10.056], [-5.857, 0.534, 10.056], [-8.631, -2.136, 10.056], [-1.233, 9.61, 10.056], [-4.007, 6.941, 10.056], [-6.781, 4.271, 10.056], [-9.556, 1.602, 10.056], [-7.398, 2.136, 8.46], [-8.322, 5.873, 8.46], [-11.097, 3.203, 8.46], [-1.849, 7.474, 8.46], [-4.624, 4.805, 8.46], [-9.247, -4.271, 8.46], [0.0, 13.881, 8.46], [-2.774, 11.212, 8.46], [-5.548, 8.542, 8.46], [-10.172, -0.534, 8.46], [-0.925, 3.737, 8.46], [-3.699, 1.068, 8.46], [-6.473, -1.602, 8.46], [-10.48, 5.339, 7.78], [-11.405, -4.805, 7.78], [-2.158, -0.534, 7.78], [-4.932, 10.678, 7.78], [-7.706, 8.008, 7.78], [-0.308, 5.873, 7.78], [-3.082, 3.203, 7.78], [-5.857, 0.534, 7.78], [-8.631, -2.136, 7.78], [-1.233, 9.61, 7.78], [-4.007, 6.941, 7.78], [-6.781, 4.271, 7.78], [-9.556, 1.602, 7.78], [-8.939, 3.737, 7.078], [-9.864, 7.474, 7.078], [-0.616, 11.746, 7.078], [-3.391, 9.076, 7.078], [-6.165, 6.407, 7.078], [-10.788, -2.669, 7.078], [-1.541, 1.602, 7.078], [-4.315, -1.068, 7.078], [-7.09, -3.737, 7.078], [-11.713, 1.068, 7.078], [-2.466, 5.339, 7.078], [-5.24, 2.669, 7.078], [-8.014, 0.0, 7.078]]}}], "run_times": ["starting structure from the learned potential PET-MAD, 2 runs (165 to 204 atoms): 70 to 101 s each on 16 vCPUs (AMD EPYC).", "r²SCAN+rVV10 relaxation in our DFT code, 2 runs (165 to 204 atoms): 1,443 to 1,758 s each on 60 vCPUs (AMD EPYC, Intel Xeon).", "r²SCAN+rVV10 single point in our DFT code, 2 runs (165 to 204 atoms): 388 to 429 s each on 60 vCPUs (AMD EPYC, Intel Xeon).", "r²SCAN+rVV10 single points on the whole and its two parts in our DFT code, 2 runs (165 to 204 atoms): 315 to 559 s each on 60 vCPUs (AMD EPYC, Intel Xeon)."]}